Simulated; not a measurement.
{"material": "amorphous Bi₆₈Pb₃₂ oxide", "nominal_atomic_percent": {"Bi": 29.06, "O": 57.26, "Pb": 13.68}, "how_its_cells_were_made": "The learned potential PET-MAD-S 1.6 cooled 6 melts of about 102 atoms (starting temperature 4000 to 4400 K) at 88 to 97 K/ps, with its pressure corrected to DFT's, to 45% of their starting temperature, and then to 300 K in a few ps. VASP, in r²SCAN+rVV10 without spin, then relaxed each glass's atoms and volume at 0 K. Springs kept the hot anions from pairing. So fast a quench leaves more disorder than a real glass has, and the composition may really crystallise or unmix.", "cell": "Number 2 of 6. One cell's values scatter about the glass's.", "atoms_in_the_cell": {"Bi": 30, "O": 59, "Pb": 14}, "structure": {"method": "A learned potential's quench, last relaxed in r²SCAN+rVV10 by our DFT code.", "cubic_cell_side_angstrom": 12.663, "positions_angstrom": {"Bi": [[2.28, 3.56, 4.26], [11.68, 2.54, 2.83], [12.05, 12.42, 5.02], [8.65, 2.18, 12.36], [6.84, 6.25, 0.57], [6.7, 1.41, 7.95], [9.54, 12.19, 9.62], [2.04, 12.25, 11.17], [10.56, 7.79, 6.09], [5.6, 12.22, 12.34], [5.72, 9.84, 2.31], [12.5, 6.25, 9.34], [9.85, 5.7, 3.13], [0.43, 5.78, 1.7], [10.0, 5.96, 12.07], [3.23, 5.31, 12.24], [8.57, 2.4, 5.08], [5.89, 10.5, 7.99], [8.37, 10.16, 12.3], [12.52, 9.16, 3.14], [8.66, 0.0, 2.56], [9.2, 9.23, 3.17], [1.18, 6.53, 5.92], [11.84, 3.7, 6.16], [8.86, 11.3, 6.2], [11.91, 8.81, 12.04], [3.24, 2.38, 10.06], [9.0, 8.25, 9.23], [5.48, 12.38, 5.04], [4.05, 6.55, 2.74]], "O": [[3.94, 0.52, 10.83], [0.6, 3.98, 3.16], [4.6, 9.6, 0.5], [2.51, 11.78, 0.59], [8.69, 8.26, 4.91], [8.7, 3.06, 10.53], [11.71, 11.83, 9.65], [3.58, 8.83, 3.01], [4.26, 3.35, 11.77], [6.74, 10.97, 11.07], [1.45, 10.8, 3.47], [11.95, 5.74, 5.35], [1.39, 1.49, 11.61], [11.22, 1.97, 0.16], [7.0, 11.29, 1.23], [4.94, 2.67, 8.71], [4.1, 4.73, 1.44], [1.15, 4.33, 0.38], [12.6, 7.38, 7.58], [1.5, 4.16, 6.08], [7.04, 8.49, 12.46], [7.06, 8.68, 8.03], [8.18, 11.11, 3.87], [0.72, 8.38, 4.83], [7.91, 0.56, 6.07], [8.94, 6.39, 1.31], [12.5, 8.56, 10.08], [9.41, 0.07, 11.69], [9.61, 3.03, 6.73], [6.46, 2.76, 6.34], [10.23, 11.65, 1.71], [5.97, 10.49, 5.85], [9.41, 10.22, 10.27], [2.77, 6.93, 1.14], [5.14, 6.37, 11.74], [10.71, 12.3, 6.73], [11.14, 4.79, 1.75], [6.57, 5.4, 8.09], [9.94, 8.11, 11.95], [12.36, 6.84, 12.47], [5.2, 0.12, 7.26], [7.71, 11.49, 8.13], [2.0, 0.66, 8.93], [6.69, 1.32, 12.05], [0.75, 12.54, 6.68], [6.98, 4.03, 0.4], [7.93, 6.07, 11.4], [10.93, 7.53, 3.06], [2.58, 5.71, 3.98], [10.91, 10.01, 4.21], [0.22, 1.71, 4.5], [9.1, 6.71, 7.22], [4.66, 11.49, 2.96], [3.39, 12.09, 5.28], [10.48, 3.63, 4.17], [11.64, 4.63, 8.13], [10.49, 6.48, 9.8], [10.01, 0.88, 4.08], [10.27, 9.25, 7.78]], "Pb": [[5.28, 8.61, 11.2], [11.46, 12.46, 0.0], [9.31, 4.57, 8.48], [2.71, 0.99, 6.76], [5.28, 2.77, 0.98], [2.63, 12.59, 2.66], [12.56, 3.14, 11.58], [2.83, 9.81, 4.97], [12.43, 0.92, 8.4], [12.4, 9.96, 8.32], [6.97, 7.05, 6.52], [6.57, 4.39, 10.45], [5.01, 4.25, 7.08], [2.48, 9.39, 1.07]]}}, "density": {"method": "The volume that VASP's r²SCAN+rVV10 gave after the learned potential's quench.", "known_error": "It was 4% from the measured density (root mean square) in 45 oxide glasses and dense films.", "g_per_cm3": 8.27}, "thermal_conductivity": {"method": "Calculated by the harmonic theory of Allen and Feldman, in r²SCAN+rVV10 without spin, by our plane-wave PAW DFT code. That relaxed the cell's atoms again at its volume, to 0.003 eV/Å, and found its force constants by perturbation theory, at 500 eV and Γ. They were interpolated to 4×4×4 wavevectors, with the long-ranged forces of the Born charges. A mode's diffusivity sums its couplings to the others by the heat flux, and we gave that sum's delta function a Gaussian's standard deviation of 0.61 meV, which is four spacings of the lower half of the modes. The modes have Bose–Einstein statistics, and the structure is frozen at every temperature. Anharmonicity, the long free paths of sound waves, any electrons' heat and a film's interfaces are left out.", "known_error": "It usually reads low, and it failed its check on films. For about 55 bulk oxide glasses at room temperature, it gave a median 0.8 of the measured value, and 0.65 to 1.1 for eight in ten. About a quarter of those were measured as diffusivities, which we multiplied by our own heat capacities. For 19 oxide and nitride films the median was 0.8 too, but that range was 0.5 to 1.6, and it predicted the changes between one laboratory's films no better than assuming none. In–Zn and In–Ga–Zn oxides read 0.45 to 0.75, and no oxide of Hf or Zr could be checked. Other temperatures are nearly unchecked, and the cold values can be much lower still, as Si₃N₄'s was at 100 K.", "cautions": ["Some of these results are doubtful; see the notes after them."], "at_300_k_w_per_m_k": 0.403, "along_x_y_and_z_at_300_k_w_per_m_k": [0.37, 0.443, 0.395], "by_temperature_w_per_m_k": {"100 K": 0.235, "150 K": 0.303, "200 K": 0.35, "250 K": 0.382, "300 K": 0.403, "400 K": 0.427, "500 K": 0.44, "600 K": 0.448}, "notes_on_the_results": {"cautions": ["In this cell, some interpolated modes away from Γ are imaginary, and are left out."]}}, "dielectric_response": {"method": "Perturbation theory in r²SCAN+rVV10 by our DFT code, on a shifted 2×2×2 mesh, with the ions' part from the harmonic modes at Γ. One soft mode can dominate that part in a cell.", "known_error": "These weren't themselves checked against measurements. In 356 oxide cells both constants were a median 2% above those of a method in VASP, whose static constant erred by about 25% against measured oxides. That one was 1.6 to 1.8 times too high for five of nine films with much La or Zr, and only 0.4 to 0.6 of the four highest measured constants, those of Nb₂O₅, SrTa₂O₆, LaLuO₃ and a bismuth borate.", "electronic_dielectric_constant": 5.21, "static_dielectric_constant": 27.8, "mean_born_charges_e": {"Bi": 3.76, "O": -2.57, "Pb": 2.79}}, "run_times": ["r²SCAN+rVV10 relaxation, perturbation theory with a field and Allen–Feldman sums in our DFT code (103 atoms): 2,698 s on 16 vCPUs (AMD EPYC)."]}